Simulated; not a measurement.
{"formula": "MgHgTe2", "space_group": "Pmn2_1", "property": "dielectric response", "method": {"name": "r²SCAN perturbation theory for the field, and r²SCAN+rVV10 finite displacements for the vibrations, at 0 K", "program": "dft", "known_error": "In our tests against measurements, in r²SCAN, electronic permittivities of main-group and closed-shell compounds were typically 4% too high (65 crystals), and static ones under 20 were 4% off (85, mostly measured at room temperature)."}, "notes": ["In our tests on crystals that have gaps under 1.5 eV and no Pb or Bi, the electronic permittivity was up to 40% off.", "The indices and the reflectance, at normal incidence, hold well below the gap and above the vibrations, and the polarisability is by Clausius and Mossotti's relation. A single permittivity is a mean over directions, and the single index and the reflectance follow from the mean electronic permittivity. The principal indices are listed lowest first, and the birefringence is their spread.", "Tensors have x along a and y in the plane of a and b, and a Born tensor is that of the atom at its site's listed position, with a row for each direction of the field. An element's sites are numbered in the structure's order.", "The listed frequencies are harmonic, at Γ and transverse, with each degenerate set given once. Stability away from Γ wasn't calculated.", "The static permittivity is for a cell that keeps its shape, so it leaves out any part from a piezoelectric strain.", "The values leave out spin–orbit coupling.", "The remaining notes are on the crystal's structure and ground state.", "Without spin–orbit coupling, a narrow gap in r²SCAN+rVV10 of a compound of Sb, Te, Hg or Tl can be too wide as well as too narrow.", "With spin–orbit coupling a gap in r²SCAN+rVV10 is usually too narrow, so it needn't be nearer the real one than the gap without."], "caution": "Some of these results are doubtful; see the notes after them.", "values": {"static_permittivity": 12.7, "electronic_permittivity": 7.84, "ionic_permittivity": 4.87, "refractive_index": 2.8, "principal_refractive_indices": [2.75, 2.759, 2.887], "birefringence": 0.136, "reflectance_below_the_gap": 0.224, "electronic_polarisability_Å3_per_formula_unit": 22.6, "static_permittivity_tensor": [[13.8, 0, 0], [0, 11.7, 0], [0, 0, 12.6]], "electronic_permittivity_tensor": [[8.33, 0, 0], [0, 7.56, 0], [0, 0, 7.61]], "born_charges_e": [{"site": "Mg", "mean": 1.98, "tensor": [[1.8, 0, 0], [0, 2.11, -0.26], [0, 0.44, 2.03]]}, {"site": "Hg", "mean": 2.64, "tensor": [[2.91, 0, 0], [0, 2.47, 0.24], [0, -0.4, 2.54]]}, {"site": "Te1", "mean": -2.36, "tensor": [[-2.63, 0, 0], [0, -2.18, 0.01], [0, -0.17, -2.27]]}, {"site": "Te2", "mean": -2.25, "tensor": [[-2.07, 0, 0], [0, -2.39, -0.1], [0, 0.07, -2.29]]}], "infrared_active_frequencies_cm-1": [24, 30, 42, 49, 85, 96, 114, 118, 123, 124, 128, 131, 237, 244, 249, 252, 269], "permittivity_that_each_adds": [0.2, 0.69, 0.22, 0.54, 0.25, 0.09, 0.81, 0.41, 0.16, 0.0, 0.03, 0.27, 0.02, 0.43, 0.33, 0.39, 0.03], "other_optical_frequencies_cm-1": [19, 46, 128, 243], "highest_polar_longitudinal_frequency_cm-1": 274}, "structure": {"cell": {"a": 4.598, "b": 9.135, "c": 6.483}, "sites": [["Mg", "2a", 0, 0.1231, 0], ["Hg", "2a", 0, 0.6255, 0.0043], ["Te", "2a", 0, 0.3714, 0.2505], ["Te", "2a", 0, 0.8793, 0.2586]], "relaxed_in": "r²SCAN+rVV10", "starting_structure": "a calculated one from the Alexandria database"}, "ground_state": {"method": "r²SCAN+rVV10", "program": "dft", "energy_above_hull_meV_per_atom": 12, "magnetic_order": "none"}, "notes_on_the_results": {"notes": ["The least direct gap is only 1.00 eV in r²SCAN+rVV10, whose gaps are usually too narrow, so the electronic permittivity and the figures that grow with it may be too large. In our tests r²SCAN's ε∞ was 7% above measurement in GaAs, but 29% in Cu₂O, whose band edge has d states.", "Of the 4.87 that the ions add to the mean permittivity, 0.81 comes from the vibration at 114 cm⁻¹ (kinetic energy 70% Te and 30% Hg), 0.69 from that at 30 cm⁻¹ (61% Te, 28% Hg and 11% Mg) and 0.54 from that at 49 cm⁻¹ (62% Te, 26% Hg and 12% Mg). The lowest vibration that adds 0.1 or more is at 24 cm⁻¹ (70% Hg and 27% Te), and adds 0.20. The polar vibrations' mean frequency, weighted by what each adds and taken over inverse squares, is 54 cm⁻¹.", "The lowest optical vibration's kinetic energy is 77% Hg and 23% Te, and the highest one's 95% Mg.", "The lowest frequency is too near zero to tell whether the crystal would distort, since for such a vibration a real one under 20 cm⁻¹ can't be told from an imaginary one."]}, "run_times": {"this_property": ["r²SCAN+rVV10 finite-difference Γ-point phonons with their ground state (8 atoms, 90 k-points): 81 s on 16 vCPUs (AMD EPYC).", "r²SCAN DFPT permittivity and Born charges with their ground state (8 atoms, 90 k-points, further k-points of its own for the field's response): 69 s on 16 vCPUs (AMD EPYC).", "Together these used 40 vCPU-minutes."]}}